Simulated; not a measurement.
{"material": "Ag(111) on B-ended MoB₂(0001) (rhombohedral MoB₂ structure)", "family": "metal films on borides", "design": {"metal": "Ag(111)", "substrate": "MoB2(0001):B"}, "interface": "Ag(111) on B-ended MoB₂(0001) (rhombohedral MoB₂ structure)", "metal_structure": "fcc", "model": "A clean film on a clean face, at 0 K. It is strained to a common cell with at least six of its atoms to a layer, and never to a smaller one or a multiple of that, even where the two lattices match, so it usually meets the face at many different sites. The work of adhesion is the work to part them, or twice the metal's surface energy if that is less. The contact angle follows from it by the Young–Dupré equation.", "method": "r²SCAN+rVV10 with PAW at 450 eV, in the DFT code. The learned potential PET-MAD searched for the face's reconstruction and the film's placing, and DFT relaxed the lowest that it found, with the ceramic's lower half held and the film's outer layers rigid. There is no dipole correction. Each material's crystal and surface energy, and an insulator's band edges, were calculated once beforehand, and aren't among this design's timed runs.", "check_against_measurements": {"summary": "The work of adhesion was compared with published wetting, mostly read at second hand (Samsonov 1973, Passerone 2006 and 2007, and others). Nearly all is of liquid drops, whose works were divided by 0.78, the median ratio of the liquids' measured tensions to the calculated surface energies. On 18 pairs, changes were 1.21 J/m² off, against 1.36 for predicting none. All 18 were calculated to wet fully, though 13 were measured at over 90°, perhaps on oxidised faces. Each value is then twice the metal's surface energy, whatever the substrate. With one disputed pair, Cu on TiB₂, the method is no better than predicting no change. The height is unchecked. Those pairs are all on TiB₂, ZrB₂ and HfB₂, so the other borides are unchecked, as are films of Sb, Bi and compounds.", "properties": {"work of adhesion": {"bar": "missed, with an error in a change of 1.21 J/m² where at most 0.45 was allowed, and 55% of signs right where 80% were needed", "least_change_taken_as_resolved": "1.3 J/m²"}}}, "known_limit": "The work to part is the strained film's, while the metal's surface energy is the unstrained one. The contact angle, the cap on the work of adhesion and any interface energy therefore mix the two, and may be biased where the strain changes the film's area by over 5%, as it does in this cell. The size of that bias wasn't calculated.", "warnings": ["This face's ending names its highest atoms, or an ionic crystal's highest cation, which needn't make up its whole outer plane."], "work_of_adhesion_J_per_m2": 2.35, "work_to_part_J_per_m2": 2.35, "work_to_part_before_sides_relax_J_per_m2": 2.38, "work_to_part_by_PET_MAD_J_per_m2": 1.56, "given_back_as_sides_relax_J_per_m2": {"film": 0.01, "ceramic": 0.01}, "contact_angle_degrees": 26, "metal_surface_energy_J_per_m2": 1.24, "ceramic_surface_energy_mean_of_both_faces_J_per_m2": 3.67, "first_layer_above_highest_ceramic_atom_angstrom": 2.21, "first_layer_to_nearest_ceramic_atom": {"Ag–B": {"least_angstrom": 2.31, "mean_angstrom": 2.4, "film_atoms": 7, "film_atoms_near_the_least": 7, "near_means_within_angstrom": 0.35}, "Ag–Mo": {"least_angstrom": 3.83, "mean_angstrom": 3.99, "film_atoms": 7, "film_atoms_near_the_least": 6, "near_means_within_angstrom": 0.35}}, "in_the_top_angstrom_of_a_cell_of_the_bare_face": "2 B", "area_angstrom2": 54.9, "film_principal_strains": [0.0444, 0.0444], "angle_as_laid_between_film_shortest_in_plane_bond_and_face_shortest_repeat_degrees": 21.8, "k_mesh": [4, 4, 1], "crystals": ["MoB₂ is indexed in R-3m, with a = 3.010 Å, c = 20.848 Å, as DFT relaxed it. It started from the Materials Project's entry mp-2331, which PET-MAD relaxed first."], "structure_relaxed_by_PET_MAD": {"cell_angstrom": [[-7.524, 2.606, 0.0], [-6.019, -5.213, 0.0], [0.0, 0.0, 32.431]], "elements": ["B", "B", "B", "B", "B", "B", "B", "B", "B", "B", "B", "B", "B", "B", "Mo", "Mo", "Mo", "Mo", "Mo", "Mo", "Mo", "B", "B", "B", "B", "B", "B", "B", "B", "B", "B", "B", "B", "B", "B", "Mo", "Mo", "Mo", "Mo", "Mo", "Mo", "Mo", "B", "B", "B", "B", "B", "B", "B", "B", "B", "B", "B", "B", "B", "B", "Mo", "Mo", "Mo", "Mo", "Mo", "Mo", "Mo", "B", "B", "B", "B", "B", "B", "B", "B", "B", "B", "B", "B", "B", "B", "Mo", "Mo", "Mo", "Mo", "Mo", "Mo", "Mo", "Ag", "Ag", "Ag", "Ag", "Ag", "Ag", "Ag", "Ag", "Ag", "Ag", "Ag", "Ag", "Ag", "Ag", "Ag", "Ag", "Ag", "Ag", "Ag", "Ag", "Ag", "Ag", "Ag", "Ag", "Ag", "Ag", "Ag", "Ag"], "positions_angstrom": [[-9.025, -3.469, 17.756], [-7.531, -0.869, 17.75], [-6.019, -3.481, 17.795], [-4.513, -0.873, 17.819], [-10.531, -0.877, 17.736], [-1.502, -0.87, 17.791], [-6.023, 1.741, 17.793], [-10.536, -2.601, 17.778], [-9.026, -0.002, 17.778], [-7.528, -2.613, 17.769], [-6.024, 0.003, 17.789], [-4.515, -2.613, 17.776], [-3.004, -0.001, 17.778], [-7.525, 2.609, 17.715], [-4.513, 0.861, 16.191], [-9.028, -1.738, 16.19], [-7.53, -4.348, 16.19], [-6.018, -1.728, 16.191], [-12.042, -1.734, 16.189], [-3.021, -1.735, 16.192], [-7.518, 0.871, 16.191], [-10.536, -2.61, 14.606], [-9.032, 0.002, 14.607], [-7.523, -2.607, 14.606], [-6.019, -0.0, 14.607], [-4.519, -2.605, 14.606], [-3.014, -0.002, 14.606], [-7.526, 2.606, 14.599], [-4.517, 0.869, 13.975], [-9.032, -1.737, 13.975], [-7.527, -4.344, 13.974], [-6.022, -1.736, 13.975], [-12.042, -1.737, 13.973], [-3.014, -1.737, 13.975], [-7.527, 0.87, 13.974], [-10.533, -2.606, 12.393], [-9.028, 0.001, 12.394], [-7.524, -2.606, 12.393], [-6.019, 0.001, 12.392], [-4.514, -2.606, 12.393], [-3.009, 0.001, 12.392], [0.0, 0.001, 12.392], [-4.514, 0.869, 10.839], [-9.029, -1.738, 10.839], [-7.524, -4.344, 10.839], [-6.019, -1.738, 10.839], [-12.038, -1.738, 10.839], [-3.01, -1.738, 10.839], [-7.524, 0.869, 10.839], [-9.029, -3.475, 10.789], [-7.524, -0.869, 10.789], [-6.019, -3.475, 10.789], [-4.514, -0.869, 10.789], [-10.534, -0.869, 10.789], [-1.505, -0.869, 10.789], [-6.019, 1.738, 10.789], [-10.533, -2.607, 9.233], [-9.028, -0.0, 9.233], [-7.524, -2.607, 9.233], [-6.019, -0.0, 9.233], [-4.514, -2.607, 9.233], [-3.009, -0.0, 9.233], [-7.524, 2.606, 9.233], [-9.029, -3.475, 7.6], [-7.524, -0.869, 7.6], [-6.019, -3.475, 7.6], [-4.514, -0.869, 7.6], [-10.534, -0.869, 7.6], [-1.505, -0.869, 7.6], [-6.019, 1.737, 7.6], [-10.534, -2.606, 6.978], [-9.029, -0.0, 6.978], [-7.524, -2.606, 6.978], [-6.019, -0.0, 6.978], [-4.514, -2.606, 6.978], [-3.01, -0.0, 6.978], [-7.524, 2.606, 6.978], [-9.029, -3.475, 5.5], [-7.524, -0.869, 5.5], [-6.019, -3.475, 5.5], [-4.514, -0.869, 5.5], [-10.534, -0.869, 5.5], [-1.505, -0.869, 5.5], [-6.019, 1.737, 5.5], [-18.699, -1.758, 19.943], [-13.471, -2.493, 20.023], [-15.824, -0.607, 20.006], [-10.652, -1.404, 20.01], [-18.995, -4.778, 19.956], [-13.937, -5.508, 20.0], [-16.234, -3.553, 19.972], [-17.98, -3.36, 22.248], [-12.835, -4.12, 22.286], [-15.184, -2.239, 22.298], [-17.562, -0.41, 22.27], [-12.385, -1.139, 22.293], [-20.75, -4.487, 22.272], [-15.626, -5.213, 22.274], [-17.337, -4.983, 24.578], [-19.701, -3.121, 24.578], [-14.542, -3.866, 24.578], [-16.907, -2.004, 24.578], [-11.747, -2.749, 24.578], [-14.112, -0.887, 24.578], [-8.953, -1.632, 24.578], [-18.627, -1.756, 26.931], [-13.467, -2.501, 26.931], [-15.832, -0.639, 26.931], [-10.673, -1.384, 26.931], [-19.056, -4.735, 26.931], [-13.897, -5.479, 26.931], [-16.262, -3.618, 26.931]]}, "structure_relaxed_by_DFT": {"cell_angstrom": [[-7.524, 2.606, 0.0], [-6.019, -5.213, 0.0], [0.0, 0.0, 32.431]], "elements": ["B", "B", "B", "B", "B", "B", "B", "B", "B", "B", "B", "B", "B", "B", "Mo", "Mo", "Mo", "Mo", "Mo", "Mo", "Mo", "B", "B", "B", "B", "B", "B", "B", "B", "B", "B", "B", "B", "B", "B", "Mo", "Mo", "Mo", "Mo", "Mo", "Mo", "Mo", "B", "B", "B", "B", "B", "B", "B", "B", "B", "B", "B", "B", "B", "B", "Mo", "Mo", "Mo", "Mo", "Mo", "Mo", "Mo", "B", "B", "B", "B", "B", "B", "B", "B", "B", "B", "B", "B", "B", "B", "Mo", "Mo", "Mo", "Mo", "Mo", "Mo", "Mo", "Ag", "Ag", "Ag", "Ag", "Ag", "Ag", "Ag", "Ag", "Ag", "Ag", "Ag", "Ag", "Ag", "Ag", "Ag", "Ag", "Ag", "Ag", "Ag", "Ag", "Ag", "Ag", "Ag", "Ag", "Ag", "Ag", "Ag", "Ag"], "positions_angstrom": [[-9.025, -3.472, 17.739], [-7.53, -0.868, 17.733], [-6.02, -3.481, 17.777], [-4.515, -0.872, 17.77], [-10.532, -0.872, 17.729], [-1.503, -0.867, 17.768], [-6.023, 1.742, 17.769], [-10.535, -2.597, 17.765], [-9.023, -0.003, 17.762], [-7.532, -2.612, 17.754], [-6.024, 0.004, 17.76], [-4.519, -2.611, 17.751], [-3.005, -0.004, 17.75], [-7.525, 2.608, 17.719], [-4.511, 0.868, 16.187], [-9.028, -1.738, 16.175], [-7.522, -4.349, 16.177], [-6.022, -1.735, 16.186], [-12.043, -1.738, 16.178], [-3.012, -1.742, 16.184], [-7.521, 0.875, 16.179], [-10.535, -2.608, 14.604], [-9.029, 0.001, 14.604], [-7.523, -2.608, 14.603], [-6.017, 0.002, 14.606], [-4.518, -2.606, 14.604], [-3.01, -0.004, 14.605], [-7.524, 2.607, 14.601], [-4.514, 0.868, 13.999], [-9.029, -1.738, 13.99], [-7.526, -4.344, 13.99], [-6.019, -1.736, 13.998], [-12.037, -1.737, 13.991], [-3.011, -1.739, 13.996], [-7.523, 0.867, 13.992], [-10.534, -2.607, 12.385], [-9.028, -0.0, 12.386], [-7.524, -2.607, 12.386], [-6.019, -0.0, 12.386], [-4.514, -2.606, 12.386], [-3.01, -0.001, 12.386], [0.0, -0.0, 12.387], [-4.514, 0.869, 10.839], [-9.029, -1.738, 10.839], [-7.524, -4.344, 10.839], [-6.019, -1.738, 10.839], [-12.038, -1.738, 10.839], [-3.01, -1.738, 10.839], [-7.524, 0.869, 10.839], [-9.029, -3.475, 10.789], [-7.524, -0.869, 10.789], [-6.019, -3.475, 10.789], [-4.514, -0.869, 10.789], [-10.534, -0.869, 10.789], [-1.505, -0.869, 10.789], [-6.019, 1.738, 10.789], [-10.533, -2.607, 9.233], [-9.028, -0.0, 9.233], [-7.524, -2.607, 9.233], [-6.019, -0.0, 9.233], [-4.514, -2.607, 9.233], [-3.009, -0.0, 9.233], [-7.524, 2.606, 9.233], [-9.029, -3.475, 7.6], [-7.524, -0.869, 7.6], [-6.019, -3.475, 7.6], [-4.514, -0.869, 7.6], [-10.534, -0.869, 7.6], [-1.505, -0.869, 7.6], [-6.019, 1.737, 7.6], [-10.534, -2.606, 6.978], [-9.029, -0.0, 6.978], [-7.524, -2.606, 6.978], [-6.019, -0.0, 6.978], [-4.514, -2.606, 6.978], [-3.01, -0.0, 6.978], [-7.524, 2.606, 6.978], [-9.029, -3.475, 5.5], [-7.524, -0.869, 5.5], [-6.019, -3.475, 5.5], [-4.514, -0.869, 5.5], [-10.534, -0.869, 5.5], [-1.505, -0.869, 5.5], [-6.019, 1.737, 5.5], [-18.725, -1.8, 19.957], [-13.476, -2.512, 20.03], [-15.811, -0.614, 19.999], [-10.656, -1.443, 20.008], [-18.969, -4.804, 19.965], [-13.949, -5.501, 19.994], [-16.247, -3.54, 19.972], [-17.982, -3.38, 22.232], [-12.839, -4.134, 22.257], [-15.189, -2.249, 22.263], [-17.557, -0.429, 22.236], [-12.383, -1.156, 22.261], [-20.755, -4.491, 22.235], [-15.635, -5.233, 22.237], [-17.342, -4.974, 24.499], [-19.706, -3.112, 24.499], [-14.547, -3.856, 24.499], [-16.912, -1.995, 24.499], [-11.752, -2.739, 24.499], [-14.117, -0.878, 24.499], [-8.958, -1.622, 24.499], [-18.632, -1.746, 26.852], [-13.472, -2.491, 26.852], [-15.837, -0.63, 26.852], [-10.678, -1.374, 26.852], [-19.061, -4.725, 26.852], [-13.902, -5.47, 26.852], [-16.267, -3.608, 26.852]]}, "run_times": ["search of a film's placings with PET-MAD (112 atoms): 28 s on 16 vCPUs (Intel Xeon).", "r²SCAN+rVV10 relaxation of a slab, 5 runs (28 to 112 atoms): 50 to 517 s each on 16 vCPUs (AMD EPYC, Intel Xeon)."]}